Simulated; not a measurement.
{"formula": "Ca3MgBr8", "space_group": "R-3m", "property": "relaxed structure and formation energy", "method": {"name": "r²SCAN+rVV10", "program": "dft", "known_error": "On layered crystals in our tests, it missed measured formation enthalpies by 0.08 eV per atom and volumes by 1.9% on average. Its competing phases and elements may have used any of our builds. Put on one zero, their energies agreed within 0.13 meV per atom in nine of ten, but about one magnetic run in fifty ended in another state."}, "notes": ["A learned potential took the relaxation's first steps, and DFT finished it. No distortion of lower symmetry was looked for, except any that an order of spins or orbitals brings, so the crystal may be unstable against one.", "The hull is built from a list of measured and predicted phases of these elements, in the same method. Most of those were relaxed by a learned potential and then loosely by DFT, which in a few left the potential's cell as it was.", "A label such as Br1 counts that element's sites, in the structure's order.", "The formation energy is relative to fcc Ca, hcp Mg and solid Br₂.", "The gap of a halide in r²SCAN+rVV10 is typically 25 to 35% too narrow, by our tests."], "structure": {"cell": {"a": 8.261, "c": 18.808}, "sites": [["Ca", "9d", 0.5, 0, 0.5], ["Mg", "3b", 0, 0, 0.5], ["Br", "6c", 0, 0, 0.2505], ["Br", "18h", 0.1567, 0.8433, 0.5813]], "relaxed_in": "r²SCAN+rVV10", "before_relaxation": {"source": "a calculated one from the Alexandria database", "space_group": "C2/m", "cell": {"a": 14.529, "b": 8.391, "c": 8.505, "beta": 125.52}, "sites": [["Ca", "2a", 0, 0, 0], ["Ca", "4e", 0.25, 0.25, 0], ["Mg", "2b", 0, 0.5, 0], ["Br", "4i", 0.2447, 0, 0.2292], ["Br", "4i", 0.2684, 0, 0.7792], ["Br", "8j", 0.0032, 0.2648, 0.779]]}}, "values": {"formation_energy_eV_per_atom": -2.139, "energy_above_hull_meV_per_atom": 13, "cohesive_energy_eV_per_atom": 3.83, "band_gap_eV": 4.54, "gap_is_direct": true, "least_direct_gap_eV": 4.54, "density_g_per_cm3": 3.51, "volume_Å3_per_atom": 30.87, "magnetic_order": "none", "dimensions_of_bonding": 2, "is_polar": false, "nearest_neighbours_Å": {"Mg–Br": 2.71, "Ca–Br": 2.86}, "neighbours": {"Ca": "6 Br (2 at 2.86 and 4 at 2.90 Å) [CaBr₆ octahedron, angles 82 to 98°]", "Mg": "6 Br at 2.71 Å [MgBr₆ octahedron]", "Br1": "3 Ca at 2.86 Å", "Br2": "1 Mg at 2.71 Å and 2 Ca at 2.90 Å"}, "lowest_mixture_of_other_formulas": [{"formula": "CaBr2", "space_group": "R-3m", "share_of_atoms": 0.75, "formation_energy_eV_per_atom": -2.298, "structure_is_from": "Alexandria"}, {"formula": "MgBr2", "space_group": "P-3m1", "share_of_atoms": 0.25, "formation_energy_eV_per_atom": -1.71, "structure_is_from": "the Materials Project"}], "energy_above_that_mixture_meV_per_atom": 13}, "notes_on_the_results": {"notes": ["The crystal's relaxation began in space group C2/m with 12 atoms in the primitive cell, and ended within 0.03 Å of the higher symmetry of space group R-3m.", "Through its 6 Br, Ca shares edges with 4 Ca and 2 Mg. Through its 6 Br, Mg shares edges with 6 Ca.", "The strongest bonds, judged by their lengths, form layers, and the shortest contact between those is Br–Br at 3.88 Å.", "The CaBr₂ in the mixture lies 7 meV per atom below a measured form, which is in space group Pnnm (COD 4031227).", "No other structure of this formula was found to lie lower.", "No moments survive from a start with parallel spins.", "The band gap is direct, at Γ."]}, "run_times": {"relaxation_and_ground_state": ["The learned potential PET-MAD, first guess at the structure, which DFT may not use (12 atoms): 14 s on 4 vCPUs (AMD EPYC).", "r²SCAN+rVV10 single point (12 atoms, 24 k-points, spin-polarised): 22 s on 4 vCPUs (Intel Xeon).", "r²SCAN+rVV10 relaxation, 2 runs (12 atoms): 6 s (24 k-points, 6 steps) and 7 s (105 k-points, 2 steps) on 16 vCPUs (AMD EPYC).", "r²SCAN+rVV10 single point with band energies (12 atoms, 3×3×3 k-mesh, bands at 75 k-points): 9 s on 16 vCPUs (AMD EPYC).", "r²SCAN+rVV10 single point with band energies (12 atoms, 3×3×3 k-mesh, bands at 5 k-points): 22 s on 4 vCPUs (Intel Xeon).", "Together these used 9.7 vCPU-minutes."]}}